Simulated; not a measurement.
{"formula": "Fr2WF6", "space_group": "I4/mmm", "property": "magnetic ground state among collinear orders", "method": {"name": "r²SCAN+U (U = 3 eV on W)", "program": "dft", "known_error": "On oxides and halides with a U in our tests, it told rightly whether a magnet has a net moment or is an antiferromagnet in 158 of 184, missed measured ordered moments by 0.3 μB on average, and gave an order to 10 of 11 that really have none."}, "notes": ["The moments are spins alone, and a site's is that within a sphere whose radius is about 0.4 of its atom's shortest bond. That holds only a third to three quarters of a 4d or 5d ion's spin.", "A label such as F1 counts that element's sites, in the structure's order.", "The values with spin–orbit coupling rest on a further run, with no atom moved and the spins started along c. All the others leave it out.", "Nearly all the compounds of Fr from which the hull is built are copies of like elements' compounds, so a missing competing phase is likelier than usual.", "The gap in r²SCAN+U may be too narrow, but a U on Mo or W can also open a gap in a crystal that is really a metal.", "The magnetic orders were compared without spin–orbit coupling, which is strong on W, and can change which is lowest.", "With a U, an order of the d orbitals can distort a crystal far more than it really does."], "caution": "Some of these results are doubtful; see the notes after them.", "values": {"magnetic_order": "ferromagnetic", "kind_of_order_is_decided_in_this_method": false, "net_moment_μB_per_formula_unit": 2.0, "magnetisation_T": 0.11, "site_moments_μB": {"W": 0.92, "F1": 0.05}, "with_spin_orbit": {"sizes_of_spin_moments_μB": {"W": 0.89}, "net_spin_moment_μB_per_formula_unit": 1.93}, "without_it_on_the_same_k_points": {"sizes_of_spin_moments_μB": {"W": 0.92}, "net_spin_moment_μB_per_formula_unit": 2.0}, "list_of_orders": [{"order": "spins opposed in none of the W–W pairs at 6.45 Å and all at 6.68 Å", "energy_meV_per_magnetic_atom": -0.3}, {"order": "spins opposed in all of the W–W pairs at 6.45 Å and half at 6.68 Å", "energy_meV_per_magnetic_atom": -0.2}, {"order": "spins opposed in half of the W–W pairs at 6.45 Å and half at 6.68 Å", "energy_meV_per_magnetic_atom": 0.0}, {"order": "parallel spins", "energy_meV_per_magnetic_atom": 0}]}, "structure": {"cell": {"a": 6.45, "c": 9.752}, "sites": [["Fr", "4d", 0, 0.5, 0.25], ["W", "2a", 0, 0, 0], ["F", "4e", 0, 0, 0.2082], ["F", "8h", 0.2144, 0.2144, 0]], "relaxed_in": "r²SCAN+U (U = 3 eV on W)", "starting_structure": "a guess, made by putting other elements into another crystal's structure, with its cell estimated from like compounds, by learned potentials and a fit to DFT's volumes"}, "ground_state": {"method": "r²SCAN+U", "program": "dft", "energy_above_hull_meV_per_atom": 0}, "notes_on_the_results": {"notes": ["By their coarse meshes of k-points, the list's energies can be several meV off.", "The lowest orders that were compared lie within 1 meV per magnetic atom of each other, so in this method the crystal would order only below about 10 K, if at all, unless other pairs of spins couple more strongly.", "The crystal's relaxation began in space group Fm-3m with 9 atoms in the primitive cell, and didn't keep that symmetry.", "The lowest calculated mixture of competing phases rests on the fitted energy of W, with which that metal's compounds are usually off by 0.1 eV for each of its atoms, and seldom by over 0.3. Alloys and other metal-rich compounds of W are left out in r²SCAN+U, and one of them might lower the mixture.", "The magnetic order is undecided, since the lowest states are too close to rank with confidence. One of them has opposed spins and no net moment, and the values are for another.", "No state is clearly lower than this one, of those found from five collinear starts. The list's distances and energies, per W, are from rougher runs with fewer k-points, on the structure relaxed from parallel spins. With the full k-points, and relaxed only where that promised a gain, the best other state lies 0.1 meV per W lower. That is so slight that parallel spins are shown by convention. In the rougher runs, an opposed order at −0.2 meV per W has a gap in r²SCAN+U that is 0.06 eV wider than parallel spins'. The list leaves out the state without moments, which lies at +1440.", "The electrons with a U may settle in several states, and this is the lowest that a search found in this cell. The orbitals with a U have less symmetry than the starting structure, and the atoms were free to follow. A run that starts from free atoms' orbitals, with high parallel spins, ends instead in a metal. That lies 81 meV per atom above the lowest state that a search of the orbitals finds, with both on a starting guess that a learned potential had relaxed and DFT hadn't."]}}